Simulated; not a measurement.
{"formula": "HoAl3(BO3)4", "space_group": "R32", "property": "band gap under pressure", "method": {"name": "r²SCAN, from cells of slightly less and more volume with the shape and atoms relaxed, at 0 K", "program": "our DFT code", "known_error": "In our tests of r²SCAN on nine mostly stiff crystals without moments, the gap's dE/d ln V was on average 1.0 eV from the measured one and its dE/dP 7 meV per GPa, though a soft crystal's error per GPa can be many times that; none of those tests used our PAW files with 4f in the core."}, "notes": ["With 4f held in the core, the band edges are those of the other electrons, and the real crystal may have a 4f level between them.", "The remaining notes are on the crystal's structure and ground state.", "Ho is calculated as trivalent, with its 4f electrons held in the core, so their moment and levels are left out. Its PAW file is pslibrary's, regenerated with an added f projector that was set by agreement with VASP.", "The gap in r²SCAN is usually too narrow, but the 4f levels that are left out, above all Pr's and Tb's, can really lie inside a wide gap, and make the real one narrower still."], "values": {"gap_slope_with_pressure_meV_per_GPa": 11.8, "gap_slope_with_log_volume_eV": -2.33, "least_direct_gap_slope_with_log_volume_eV": -2.3, "hydrostatic_bulk_modulus_GPa": 198}, "structure": {"cell": {"a": 9.276, "c": 7.208}, "sites": [["Ho", "3a", 0, 0, 0], ["Al", "9d", 0.5556, 0, 0], ["B", "3b", 0, 0, 0.5], ["B", "9e", 0.4433, 0, 0.5], ["O", "9e", 0.5916, 0, 0.5], ["O", "9e", 0.8512, 0, 0.5], ["O", "18f", 0.033, 0.2164, 0.1872]], "relaxed_in": "r²SCAN", "starting_structure": "a measured one from the Crystallography Open Database"}, "ground_state": {"method": "r²SCAN", "program": "our DFT code", "energy_above_hull_meV_per_atom": 0, "band_gap_eV": 6.3, "magnetic_order_without_4f_moments": "none"}, "notes_on_the_results": {"notes": ["With 2% less and more volume (steps of 0.02 in ln V), and the shape and atoms relaxed, the pressure changes by +4.13 and −3.81 GPa, which is a bulk modulus of 198 GPa. Each 1% of volume changes a by 0.23% and c by 0.54%.", "The r²SCAN gap changes by +44 meV when squeezed and by −50 meV when stretched, so dE/d ln V is −2.33 eV and dE/dP is 11.8 meV per GPa.", "The least direct gap changes by +43 meV when squeezed and by −49 meV when stretched, so its dE/d ln V is −2.30 eV and its dE/dP is 11.6 meV per GPa."]}, "run_times": {"this_property": ["Our DFT code, r²SCAN relaxation in a fixed cell, 5 runs (20 atoms, 208 k-points): from 10 s (2 steps) to 24 s (6 steps) on 16 vCPUs (AMD EPYC), summing to 81 s.", "Our DFT code, r²SCAN single point with band energies, 3 runs (20 atoms, 4×4×4 k-mesh, bands at 34 k-points): 12 s each on 4 vCPUs (AMD EPYC), summing to 36 s.", "Together these used 24 vCPU-minutes."]}}